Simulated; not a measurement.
{"formula": "Ru6Ga5Ge", "space_group": "Cmmm", "property": "plasma frequency and Fermi velocity", "method": {"name": "r²SCAN", "program": "The DFT code and BoltzTraP2 26.3.1", "known_error": "In our tests on 28 metals, its plasma frequencies missed the measured ones by 13% in the median and were mostly too high, most of all in the magnets Fe and FeSn, at 1.7 and 2.6 times the measured."}, "notes": ["BoltzTraP2 interpolated the bands from 10958 irreducible k-points. The sums over the Fermi surface are at 300 K, without spin–orbit coupling. The plasma frequency is Drude's, unscreened. All electrons are taken to have one mean free path λ, which isn't calculated. Correlations that make electrons heavier are left out."], "structure": {"cell": {"a": 4.239, "b": 12.725, "c": 5.997}, "sites": [["Ru", "4k", 0, 0, 0.2571], ["Ru", "8n", 0, 0.336, 0.2503], ["Ga", "2b", 0.5, 0, 0], ["Ga", "4i", 0, 0.1665, 0], ["Ga", "4j", 0, 0.1707, 0.5], ["Ge", "2c", 0.5, 0, 0.5]], "relaxed_in": "r²SCAN", "starting_structure": "a calculated one from the Alexandria database"}, "values": {"plasma_frequency_eV": 6.38, "rms_fermi_velocity_1e5_m_per_s": 5.03, "resistivity_times_mean_free_path_1e-16_ohm_m2": 7.3, "lowest_plasma_frequency_eV": 5.79, "highest_plasma_frequency_eV": 6.76, "resistivity_times_mean_free_path_along_best_axis_1e-16_ohm_m2": 6.66, "resistivity_times_mean_free_path_along_worst_axis_1e-16_ohm_m2": 8.34}, "ground_state": {"method": "r²SCAN", "program": "dft", "energy_above_hull_meV_per_atom": 0, "magnetic_order": "none"}, "notes_on_the_results": {"notes": ["The plasma frequency is 6.76 eV along c, 6.55 along a and 5.79 along b, with a root mean square of 6.38. On their own k-mesh, these sums have 0.83 states per eV and atom at the Fermi level.", "The resistivity times λ is 6.66 × 10⁻¹⁶ Ω m² along c, 7.09 along a and 8.34 along b, with a harmonic mean of 7.30."]}, "run_times": {"this_property": ["r²SCAN single point with band energies, 22 runs (12 atoms, 270 k-points): from 7 s (bands at 88 k-points) to 43 s (bands at 320 k-points) on 16 vCPUs, summing to 10 min.", "BoltzTraP2, band interpolation and Boltzmann transport, 4 runs (12 atoms, 10 bands): from 8 s (88 irreducible k-points) to 23 s (1,463 irreducible k-points) on 4 vCPUs (AMD EPYC), summing to 57 s.", "BoltzTraP2, band interpolation and Boltzmann transport, 2 runs (12 atoms, 10 bands): 57 s (4,048 irreducible k-points) and 8.5 min (10,958 irreducible k-points) on 32 vCPUs.", "Together these used 7.8 vCPU-hours."]}}